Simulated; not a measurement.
{"formula": "LuY3O6", "space_group": "C2", "property": "electronic permittivity and Born charges", "method": {"name": "HSE06 perturbation theory, with the ions held, on the structure from r²SCAN", "program": "dft", "known_error": "In our tests of HSE06 on 19 crystals without moments, the electronic permittivity was typically 2% from the measured one, and at worst 35% too low."}, "notes": ["The indices and the reflectance, at normal incidence, hold well below the gap and above the vibrations, and the polarisability is by Clausius and Mossotti's relation. A single permittivity is a mean over directions, and the single index and the reflectance follow from the mean electronic permittivity. The principal indices are listed lowest first, and the birefringence is their spread.", "Tensors have x along a and y in the plane of a and b, and a Born tensor is that of the atom at its site's listed position, with a row for each direction of the field. An element's sites are numbered in the structure's order.", "The structure's stability wasn't tested in HSE06.", "The remaining notes are on the crystal's structure and ground state.", "The gap in r²SCAN is typically 20 to 30% too narrow, by our tests."], "caution": "Some of these results are doubtful; see the notes after them.", "values": {"electronic_permittivity": 3.57, "refractive_index": 1.89, "principal_refractive_indices": [1.887, 1.889, 1.889], "birefringence": 0.002, "reflectance_below_the_gap": 0.095, "electronic_polarisability_Å3_per_formula_unit": 16.1, "electronic_permittivity_tensor": [[3.57, 0, 0], [0, 3.56, 0], [0, 0, 3.57]], "born_charges_e": [{"site": "Lu1", "mean": 3.5, "tensor": [[3.93, 0, -0.1], [0, 3.37, 0], [-0.15, 0, 3.22]]}, {"site": "Lu2", "mean": 3.5, "tensor": [[3.22, 0, -0.17], [0, 3.36, 0], [-0.12, 0, 3.92]]}, {"site": "Lu3", "mean": 3.5, "tensor": [[3.56, -0.27, 0.22], [-0.24, 3.42, -0.24], [0.22, -0.27, 3.53]]}, {"site": "Y1", "mean": 3.61, "tensor": [[3.33, 0, -0.15], [0, 3.47, 0], [-0.09, 0, 4.01]]}, {"site": "Y2", "mean": 3.6, "tensor": [[4.0, 0, -0.12], [0, 3.46, 0], [-0.16, 0, 3.34]]}, {"site": "Y3", "mean": 3.73, "tensor": [[3.32, 0.61, 0], [0.61, 3.71, 0.01], [-0.04, -0.05, 4.16]]}, {"site": "Y4", "mean": 3.73, "tensor": [[4.16, -0.05, -0.04], [0.02, 3.71, 0.61], [0, 0.61, 3.32]]}, {"site": "Y5", "mean": 3.6, "tensor": [[3.49, 0.24, -0.03], [0.27, 3.8, -0.24], [-0.04, -0.21, 3.52]]}, {"site": "Y6", "mean": 3.61, "tensor": [[3.51, -0.23, -0.05], [-0.26, 3.82, 0.28], [-0.05, 0.26, 3.48]]}, {"site": "Y7", "mean": 3.61, "tensor": [[3.63, -0.28, 0.18], [-0.24, 3.53, -0.24], [0.18, -0.28, 3.66]]}, {"site": "O1", "mean": -2.4, "tensor": [[-2.21, 0.04, 0], [-0.01, -2.64, -0.24], [-0.03, -0.34, -2.34]]}, {"site": "O2", "mean": -2.42, "tensor": [[-2.34, 0.32, -0.03], [0.24, -2.65, 0.01], [0, -0.02, -2.26]]}, {"site": "O3", "mean": -2.38, "tensor": [[-2.31, -0.36, -0.07], [-0.25, -2.63, -0.04], [-0.02, -0.01, -2.21]]}, {"site": "O4", "mean": -2.4, "tensor": [[-2.26, 0.01, -0.02], [0.05, -2.64, 0.24], [-0.06, 0.34, -2.31]]}, {"site": "O5", "mean": -2.4, "tensor": [[-2.27, -0.1, -0.14], [-0.13, -2.24, -0.2], [-0.18, -0.1, -2.7]]}, {"site": "O6", "mean": -2.4, "tensor": [[-2.68, -0.12, -0.18], [-0.21, -2.24, -0.13], [-0.14, -0.09, -2.27]]}, {"site": "O7", "mean": -2.43, "tensor": [[-2.7, 0.12, -0.18], [0.21, -2.28, 0.14], [-0.15, 0.1, -2.3]]}, {"site": "O8", "mean": -2.42, "tensor": [[-2.3, 0.09, -0.15], [0.14, -2.28, 0.22], [-0.18, 0.14, -2.69]]}, {"site": "O9", "mean": -2.42, "tensor": [[-2.26, -0.08, 0.15], [-0.12, -2.33, 0.17], [0.23, 0.16, -2.67]]}, {"site": "O10", "mean": -2.42, "tensor": [[-2.68, -0.16, 0.23], [-0.16, -2.32, 0.14], [0.15, 0.09, -2.25]]}, {"site": "O11", "mean": -2.4, "tensor": [[-2.66, 0.18, 0.24], [0.2, -2.3, -0.11], [0.13, -0.06, -2.24]]}, {"site": "O12", "mean": -2.4, "tensor": [[-2.22, 0.07, 0.13], [0.13, -2.29, -0.2], [0.24, -0.18, -2.68]]}]}, "structure": {"cell": {"a": 14.913, "b": 10.548, "c": 10.543, "beta": 134.99}, "sites": [["Lu", "2a", 0, 0, 0], ["Lu", "2a", 0, 0.498, 0], ["Lu", "4c", 0.249, 0.2819, 0.2166], ["Y", "2b", 0, 0.0636, 0.5], ["Y", "2b", 0, 0.5656, 0.5], ["Y", "4c", 0.0009, 0.2808, 0.2478], ["Y", "4c", 0.0005, 0.7827, 0.7504], ["Y", "4c", 0.2174, 0.5319, 0.4671], ["Y", "4c", 0.2187, 0.0319, 0.969], ["Y", "4c", 0.249, 0.7819, 0.2809], ["O", "4c", 0.0959, 0.6501, 0.2038], ["O", "4c", 0.0981, 0.4119, 0.4879], ["O", "4c", 0.0995, 0.1517, 0.995], ["O", "4c", 0.1017, 0.9104, 0.7087], ["O", "4c", 0.128, 0.9249, 0.2778], ["O", "4c", 0.1285, 0.423, 0.9793], ["O", "4c", 0.1301, 0.1409, 0.4787], ["O", "4c", 0.1305, 0.6427, 0.7814], ["O", "4c", 0.1395, 0.8818, 0.0202], ["O", "4c", 0.1409, 0.1842, 0.7626], ["O", "4c", 0.1417, 0.3798, 0.2587], ["O", "4c", 0.1432, 0.6863, 0.5239]], "relaxed_in": "r²SCAN", "starting_structure": "a guess, made by putting other elements into another crystal's structure, and relaxing or resizing it with learned potentials"}, "ground_state": {"method": "r²SCAN", "program": "dft", "energy_above_hull_meV_per_atom": 2, "magnetic_order": "none"}, "notes_on_the_results": {"notes": ["Those differ slightly, which adds to the error of any difference between the runs, and can by itself fail a check.", "The field's k-mesh was a little too coarse. So HSE06's response is corrected by two thirds of the change that r²SCAN shows from that mesh to a converged one, since HSE06's electronic permittivity changed by about that share in our tests. Uncorrected, the mean electronic permittivity is 3.53."]}, "run_times": {"this_property": ["HSE06 single point (40 atoms, 4 k-points): 33 s on 16 vCPUs (AMD EPYC).", "HSE06 DFPT permittivity and Born charges with their ground state (40 atoms, 4 k-points): 25 min on 16 vCPUs (AMD EPYC).", "r²SCAN DFPT permittivity and Born charges with their ground state (40 atoms, 4 k-points): 2.1 min on 16 vCPUs (AMD EPYC).", "r²SCAN DFPT permittivity and Born charges with their ground state (40 atoms, 24 k-points, further k-points of its own for the field's response): 58 s on 16 vCPUs (AMD EPYC).", "Together these used 7.7 vCPU-hours."]}}